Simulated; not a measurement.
{"formula": "LaAg3", "space_group": "Cmcm", "property": "relaxed structure and formation energy", "method": {"name": "r²SCAN", "program": "dft", "known_error": "On alloys and other crystals with few anions or none in our tests, it missed measured formation enthalpies by 0.05 eV per atom and volumes by 1.5% on average. Its competing phases and elements may have used any of our builds. Put on one zero, their energies agreed within 0.13 meV per atom in nine of ten, but about one magnetic run in fifty ended in another state."}, "notes": ["A learned potential took the relaxation's first steps, and DFT finished it. No distortion of lower symmetry was looked for, except any that an order of spins or orbitals brings, so the crystal may be unstable against one.", "The hull is built from a list of measured and predicted phases of these elements, in the same method. Most of those were relaxed by a learned potential and then loosely by DFT, which in a few left the potential's cell as it was.", "In our tests the cohesive energies of 22 transition metals missed by 0.4 eV per atom on average, and a compound carries its elements' errors in proportion.", "The states at the Fermi level are averaged over about 0.1 eV.", "A label such as Ag1 counts that element's sites, in the structure's order.", "The formation energy is relative to double hcp La and fcc Ag."], "structure": {"cell": {"a": 4.608, "b": 10.595, "c": 7.4}, "sites": [["La", "4c", 0, 0.0844, 0.25], ["Ag", "4c", 0, 0.7917, 0.25], ["Ag", "8f", 0, 0.3726, 0.0574]], "relaxed_in": "r²SCAN", "before_relaxation": {"source": "a calculated one from the Open Quantum Materials Database", "space_group": "Cmcm", "cell": {"a": 4.623, "b": 10.629, "c": 7.418}, "sites": [["La", "4c", 0, 0.085, 0.25], ["Ag", "4c", 0, 0.7921, 0.25], ["Ag", "8f", 0, 0.3729, 0.0567]]}}, "values": {"formation_energy_eV_per_atom": -0.26, "energy_above_hull_meV_per_atom": 7, "cohesive_energy_eV_per_atom": 3.4, "band_gap_eV": 0.0, "states_at_fermi_level_per_eV_per_atom": 0.49, "unenhanced_sommerfeld_coefficient_mJ_per_K2_per_mol_of_atoms": 1.15, "density_g_per_cm3": 8.5, "volume_Å3_per_atom": 22.58, "magnetic_order": "none", "dimensions_of_bonding": 3, "is_polar": false, "nearest_neighbours_Å": {"Ag–Ag": 2.83, "La–Ag": 3.1}, "neighbours": {"La": "13 Ag at 3.10 to 3.52 Å", "Ag1": "6 Ag (4 at 2.84 and 2 at 2.86 Å) and 3 La (1 at 3.10 and 2 at 3.18 Å)", "Ag2": "5 Ag at 2.83 to 2.86 Å and 5 La (2 at 3.27, 1 at 3.37 and 2 at 3.52 Å)"}, "lowest_mixture_of_other_formulas": [{"formula": "La14Ag51", "space_group": "P-6", "share_of_atoms": 0.707, "formation_energy_eV_per_atom": -0.253, "structure_is_from": "the Materials Project"}, {"formula": "LaAg2", "space_group": "Imma", "share_of_atoms": 0.293, "formation_energy_eV_per_atom": -0.3, "structure_is_from": "the Materials Project"}], "energy_above_that_mixture_meV_per_atom": 7}, "notes_on_the_results": {"notes": ["Another structure of this formula, one built by analogy in space group P6_3/mmc, lies 70 meV per atom above the crystal.", "The relaxed crystal is itself among the listed phases, one from OQMD.", "No lower state came from starting with parallel or opposed spins."]}, "run_times": {"relaxation_and_ground_state": ["The learned potential PET-MAD, first guess at the structure, which DFT may not use (8 atoms): 12 s on 4 vCPUs (Intel Xeon).", "r²SCAN single point, 7 runs (8 atoms): from 8 s (192 k-points, light settings) to 23 s (192 k-points, spin-polarised, light settings) on 4 vCPUs (AMD EPYC), summing to 1.9 min.", "r²SCAN single point, 4 runs (16 atoms, 96 k-points, spin-polarised, light settings): 9 to 18 s each on 16 vCPUs (AMD EPYC), summing to 57 s.", "r²SCAN relaxation (8 atoms, 240 k-points, 5 steps): 11 s on 16 vCPUs (AMD EPYC).", "r²SCAN single point with band energies (8 atoms, 240 k-points, bands at 244 k-points): 12 s on 16 vCPUs (AMD EPYC).", "Together these used 30 vCPU-minutes."]}}